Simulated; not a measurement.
{"formula": "InTaO4", "space_group": "Pnc2", "property": "orbital make-up of the electronic states", "method": {"name": "r²SCAN, with Löwdin's projections of the states", "program": "our DFT code", "known_error": "In our tests on 61 crystals, our DFT code and VASP agreed within 0.05 eV on a centre and 1 point on a share nine times in ten, but another choice of orbitals often changes a share by 10 to 60% of itself, and typically moves a centre by 0.1 eV, or by 0.3 for an early metal's d and 0.7 for a metal's p."}, "notes": ["Our DFT code projects the states on free atoms' orbitals, made orthogonal by Löwdin's method, and our own script averages over energy, so counts and shares are approximate.", "A shell's centre is the mean energy of the middle 80% of its filled states, over all its element's atoms, and its marks are the means around their 10% and 90% points. Its count includes its share of the bonds, so a formally empty shell has one too.", "What a shell has below the lowest energy that is counted, as in the 2s bands of N, O and F, is left out, so its count can be short.", "Energies are from the valence-band top, and states are counted down to −12 eV, or −17 for In 5s. A shell may have gaps between its marks, so its centre is a mean and needn't be a level. Weight in a distant band can pull a mark far out, and the centre too.", "The shares of the highest filled and the lowest empty state are means over any states that are degenerate with them. Those within 0.3 eV can differ, since a flatter band nearby can outweigh that state.", "The rest of the states lies in shells that aren't named, such as most elements' outer s, or in no orbital, as between the atoms. Most metals' empty p shells aren't projected on, so their neighbours' counts and shares take in part of that weight.", "These states are calculated without spin–orbit coupling, which would split In 5p and Ta 5d.", "The remaining notes are on the crystal's structure and ground state.", "In a wide-gap oxide of Ti, V, Nb, Ta, Mo or W, the gap in r²SCAN is typically 0 to 15% below the measured edge of absorption, by our tests."], "caution": "The crystal's structure or ground state is in some doubt; see the notes after the results.", "structure": {"cell": {"a": 5.237, "b": 4.804, "c": 5.774}, "sites": [["In", "2a", 0, 0, 0], ["Ta", "2b", 0.5, 0, 0.3624], ["O", "4c", 0.1922, 0.2095, 0.2879], ["O", "4c", 0.3483, 0.7409, 0.5689]], "relaxed_in": "r²SCAN", "starting_structure": "a calculated one from the Alexandria database"}, "values": {"filled_shells": {"In 5s": {"electrons_per_atom": 0.5, "centre_eV": -4.85, "lower_mark_eV": -5.7, "upper_mark_eV": -2.4}, "In 5p": {"electrons_per_atom": 0.7, "centre_eV": -3.27, "lower_mark_eV": -4.9, "upper_mark_eV": -1.4}, "Ta 5d": {"electrons_per_atom": 2.3, "centre_eV": -3.54, "lower_mark_eV": -5.2, "upper_mark_eV": -1.4}, "O 2p": {"electrons_per_atom": 4.9, "centre_eV": -2.21, "lower_mark_eV": -4.7, "upper_mark_eV": -0.4}}, "shares_within_0.3_eV_of_the_valence_band_top_percent": {"O 2p": 96, "Ta 5d": 1, "In 5p": 1, "the rest": 2}, "shares_within_0.3_eV_of_the_conduction_band_bottom_percent": {"Ta 5d": 53, "In 5s": 22, "O 2p": 11, "In 5p": 1, "the rest": 12}, "shares_of_the_highest_filled_state_percent": {"O 2p": 96, "Ta 5d": 1, "the rest": 2}, "shares_of_the_lowest_empty_state_percent": {"In 5s": 36, "Ta 5d": 27, "O 2p": 10, "the rest": 26}}, "ground_state": {"method": "r²SCAN", "program": "our DFT code", "energy_above_hull_meV_per_atom": 30, "magnetic_order": "none"}, "notes_on_the_results": {"notes": ["The remaining notes are on the crystal's structure and ground state.", "The crystal lies 30 meV per atom above another structure of this formula, a measured one (COD 4329321) in space group P2/c."]}, "run_times": {"this_property": ["Our DFT code, r²SCAN single point with density of states (12 atoms, 5×5×5 k-mesh, 1,320-point k-mesh for the density of states): 21 s on 16 vCPUs (AMD EPYC)."]}}